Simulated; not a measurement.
{"formula": "Tl3U2NpS6", "space_group": "C2/m", "property": "magnetic ground state among collinear orders", "method": {"name": "r²SCAN+rVV10", "program": "dft", "known_error": "On compounds of Ce, Yb and the actinides in our tests, it told rightly whether a magnet has a net moment or is an antiferromagnet in 29 of 41, and gave moments to 30 of 43 that have no magnetic order."}, "notes": ["The moments are spins alone, and a site's is that within a sphere whose radius is about 0.4 of its atom's shortest bond.", "A label such as S1 counts that element's sites, in the structure's order.", "The values with spin–orbit coupling rest on a further run, with no atom moved and the spins started along c. All the others leave it out. A small change in an actinide's spin doesn't show that the coupling matters little.", "A partly filled 5f shell has several states in r²SCAN, and a calculation can end in one that is up to 0.1 eV per atom above the lowest, with another gap and another ranking of the magnetic orders.", "The moments on uranium and neptunium are the spins alone, without the orbital moment, which opposes the spin and is usually as large or larger. The real moments on uranium and neptunium, and their order, may be quite different, or they may vanish.", "r²SCAN puts the filled 5f levels of uranium and neptunium too high and the empty ones too low, so the real gap may be much wider than r²SCAN's.", "The ground state's two gaps alone don't show whether spin–orbit coupling has inverted the bands."], "structure": {"cell": {"a": 7.066, "b": 12.224, "c": 7.856, "beta": 107.48}, "sites": [["Tl", "2a", 0, 0, 0], ["Tl", "4g", 0, 0.3342, 0], ["U", "4h", 0, 0.1673, 0.5], ["Np", "2d", 0, 0.5, 0.5], ["S", "4i", 0.2333, 0, 0.7029], ["S", "8j", 0.236, 0.3324, 0.7056]], "relaxed_in": "r²SCAN+rVV10", "starting_structure": "a calculated one from the Alexandria database"}, "values": {"magnetic_order": "antiferromagnetic", "kind_of_order_is_decided_in_this_method": null, "net_moment_μB_per_formula_unit": 0.0, "site_moments_μB": {"U": [2.49, -2.49], "Np": [3.68, -3.68], "S1": [0.03, -0.03]}, "with_spin_orbit": {"sizes_of_spin_moments_μB": {"U": 2.34, "Np": 3.52}}, "without_it_on_the_same_k_points": {"sizes_of_spin_moments_μB": {"U": 2.49, "Np": 3.68}}, "list_of_orders": null}, "ground_state": {"method": "r²SCAN+rVV10", "program": "dft", "energy_above_hull_meV_per_atom": 50}, "notes_on_the_results": {"notes": ["Spins are parallel out to 7.06 Å, and opposed in all of the U–U pairs at 7.85 Å and in all of the Np–Np pairs at 7.86 Å. The spins form alternating (001) layers, 7.5 Å apart.", "This is the lowest state found from 15 collinear starts. With the two compared states relaxed and with the full k-points, this state lies 2.5 meV per U or Np atom below parallel spins. The order that is lowest in rougher runs ends 141 meV per U or Np atom above this one.", "The runs that ranked the magnetic orders may have filled the f orbitals differently, so the energies of the first, rougher runs aren't listed. Another order may be as low or lower, so the one that is given isn't established.", "A run with spin–orbit coupling can settle in several states, so it was started both afresh and from the saved density of a run without the coupling. The two ended 3 meV per uranium or Np atom apart, which is too close to rank. The values with the coupling are those of the start from the density, and the fresh start had no gap, or one under 0.05 eV. These starts can't rule out a still lower state. Each run that read the density was on the DFT code, and its time includes a repeat of the run that saved it."]}}